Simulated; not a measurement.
{"formula": "Ba3FeO5", "space_group": "Pnma", "property": "magnetic ground state among collinear orders", "method": {"name": "r²SCAN+U (U = 2.5 eV on Fe)", "program": "dft", "known_error": "On oxides and halides with a U in our tests, it told rightly whether a magnet has a net moment or is an antiferromagnet in 158 of 184, missed measured ordered moments by 0.3 μB on average, and gave an order to 10 of 11 that really have none. Its competing phases and elements may have used one too. Put on one zero, their energies agreed within 0.13 meV per atom in nine of ten, but about one magnetic run in fifty ended in another state."}, "notes": ["The moments are spins alone, and a site's is that within a sphere whose radius is about 0.4 of its atom's shortest bond.", "A label such as O1 counts that element's sites, in the structure's order.", "Another structure of this formula, one from our own calculations in space group I422, lies 15 meV per atom below the crystal.", "A real form can lie above another if it is made at high pressure or temperature. DFT can also misrank two forms, as r²SCAN puts rutile above anatase, and hcp Co above bcc.", "In our tests on oxides, the gap in r²SCAN with a U missed measured ones by 0.5 eV on average, and was about as often too wide as too narrow."], "caution": "Some of these results are doubtful; see the notes after them.", "values": {"magnetic_order": "antiferromagnetic", "kind_of_order_is_decided_in_this_method": true, "net_moment_μB_per_formula_unit": 0.0, "site_moments_μB": {"Fe": [3.01, -3.01], "O1": [0.12, -0.12], "O2": [0.14, -0.14], "O4": [0.1, -0.1]}, "list_of_orders": [{"order": "the ground state's order (spins opposed in half of the Fe–Fe pairs at 5.27 Å and all at 5.44 Å)", "energy_meV_per_magnetic_atom": -2.7}, {"order": "spins opposed in none of the Fe–Fe pairs at 5.27 Å and all at 5.44 Å", "energy_meV_per_magnetic_atom": -2.4}, {"order": "spins opposed in all of the Fe–Fe pairs at 5.27 Å and all at 5.44 Å", "energy_meV_per_magnetic_atom": -1.5}, {"order": "parallel spins", "energy_meV_per_magnetic_atom": 0}]}, "structure": {"cell": {"a": 10.432, "b": 8.344, "c": 7.264}, "sites": [["Ba", "4c", 0.0276, 0.25, 0.1235], ["Ba", "8d", 0.1822, 0.0266, 0.5762], ["Fe", "4c", 0.407, 0.25, 0.8007], ["O", "4c", 0.0032, 0.25, 0.4974], ["O", "4c", 0.2341, 0.25, 0.84], ["O", "4c", 0.2824, 0.25, 0.3387], ["O", "8d", 0.0644, 0.5546, 0.2137]], "relaxed_in": "r²SCAN+U (U = 2.5 eV on Fe)", "starting_structure": "a measured one from the Crystallography Open Database"}, "ground_state": {"method": "r²SCAN+U", "program": "dft", "energy_above_hull_meV_per_atom": 22}, "notes_on_the_results": {"notes": ["By their coarse meshes of k-points, the list's energies can be several meV off.", "Spins are opposed in half of the Fe–Fe pairs at 5.27 Å and in all at 5.44 Å.", "This is the lowest state found from 13 collinear starts. The list's distances and energies, per Fe, are from rougher runs with fewer k-points, on the structure relaxed from parallel spins. With the full k-points, and relaxed only where that promised a gain, this state lies 2.7 meV per Fe below parallel spins. Relaxing this order promised next to no gain, so its structure is the one to which the parallel start relaxed. The list leaves out further states, from +0.2 up.", "The electrons with a U may settle in several states, and this is the lowest that a search found in this cell."]}}